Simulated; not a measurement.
{"material": "amorphous SiO₂/largely crystalline HfO₂ with an oxide layer of 75% La and 25% P", "family": "dipole layers between amorphous silica and largely crystalline hafnia", "design": {"dopant": "La", "codopant": "P", "share": 25}, "added_cations_1e14_per_cm2": {"La": 5.44, "P": 1.81}, "method": "Learned potentials made this structure. NEP89 quenched the two films, and PET-MAD relaxed them, and then, with every mass set to 25 u, melted the middle of the stack at 5000 K, held it at 3200 K for 4.5 ps, cooled it to 1400 K in 9 ps and then to 100 K, and relaxed it. r²SCAN at 500 eV (PAW, Γ point, dipole correction) then relaxed it for up to 12 steps, towards 0.12 eV/Å. Atoms tagged 0 stayed where the potentials put them, and those tagged 2 moved as one body. The undoped stacks' and crystalline oxides' values were calculated beforehand in the DFT code, with the same PAW files. A threshold shift is the vacuum step of a blank, which is the same stack with a layer of HfO₂, less this stack's. In trials with P alone, no chain of bonds joined the silica to the hafnia in 3 of 16 cells. The shift of such a cell is that of two separate faces with the oxide between them, and not of a bonded gate stack.", "check_against_measurements": "This method missed its check: for six elements, differences between mean shifts were 0.32 V off, where 0.25 was allowed and predicting no change gives 0.44. That supports a large change's direction, and not its size. The other quantities are unchecked. No measured shift was compared for P.", "limits": "There is no silicon channel, gate metal or fixed charge, and the layer was put at the interface by hand. The potentials have no explicit long-range electrostatics. PET-MAD's energies favour large dipoles more than r²SCAN's do, so it probably exaggerates differences between layers. The slab's free faces can set its gap. The melt's height is fixed by an assumed volume for each oxide, which the added thickness mostly repeats.", "note": "This is one small glass. Its step scatters from glass to glass by 0.6 to 1.2 V, depending on the layer, so only the mean of many is a prediction. A state's shares are as the DFT code divides it among the atoms, and another division would give other shares.", "zero_of_the_shifts": "The blank only adds HfO₂ to HfO₂, which should shift nothing, yet its vacuum step lies 0.26 ± 0.05 V from that of the stack with no layer, for an unknown cause. So the zero of these shifts is unsure by about that much, and those from the blank were mostly more negative than the measured ones.", "threshold_shift_of_all_cells_V": {"mean": -0.515, "standard_error": 0.074, "cells": 128, "mean_from_the_stack_with_no_layer": -0.25}, "r2SCAN": {"vacuum_step_hafnia_less_silica_eV": -0.709, "slab_gap_eV": 3.893, "highest_filled_state_shares": {"Si": 0.0, "O": 0.94, "Hf": 0.05, "P": 0.0, "La": 0.01}, "lowest_empty_state_shares": {"Si": 0.01, "O": 0.23, "Hf": 0.03, "P": 0.0, "La": 0.73}, "threshold_shift_V": -0.907, "largest_force_left_eV_per_angstrom": 0.116, "dopants": {"La": {"effective_coordination_number": 4.24, "oxygen_bond_angstrom": 2.364, "share_of_its_oxygens_on_Si": 0.43, "share_of_its_oxygens_on_Hf": 0.52}, "P": {"effective_coordination_number": 3.94, "oxygen_bond_angstrom": 1.542, "share_of_its_oxygens_on_Si": 0.12, "share_of_its_oxygens_on_Hf": 0.5}}, "Si_O_Si_bridges": 43, "oxygens_on_one_Si": 10, "O_O_bonds": 0}, "structure_from_the_learned_potentials": {"cell_angstrom": [10.5, 10.5, 30.0], "elements": "Si O Si O O O O O O Si O O O O Si Si O Si O Si O O O O Si O Si Si O O Si O O Si Si Si O O O Si O Si O O O Si Si Si Si O O O O O O O O O O O Si Si O O Si O O Si O O O O Hf O O O O O O O O O O O Hf Hf Hf O Hf O O O O O Hf Hf O O Hf O Hf O O O Hf O O O O Hf Hf O O Hf O O O O Hf Hf O O Hf Hf O O Hf O O Hf O O O Hf Hf O O O Hf O Hf O Hf O O P O La O O La P O O O O O O La La La O O O La O", "tags": "1110101011001010111000011000011000001001101011011110011011100010000111001111212221121112122211122121222212112221222121112112111221111221122122221111111111111111111111", "positions_angstrom": [[6.398, 7.056, 10.782], [0.407, 4.839, 16.178], [1.634, 10.154, 9.711], [9.895, 1.526, 6.314], [6.736, 1.68, 11.54], [2.95, 8.216, 5.592], [7.656, 7.364, 11.803], [3.954, 6.67, 9.017], [1.032, 1.686, 16.043], [0.898, 0.077, 15.642], [7.539, 0.433, 5.546], [5.524, 9.154, 5.517], [2.303, 9.965, 15.132], [8.316, 4.594, 7.958], [9.287, 9.597, 13.563], [4.426, 3.384, 8.84], [4.734, 9.971, 15.496], [7.151, 4.808, 9.076], [0.492, 3.634, 10.906], [0.412, 2.685, 6.857], [1.203, 8.597, 7.504], [1.874, 0.763, 8.482], [1.94, 2.366, 6.441], [7.069, 6.372, 9.448], [9.213, 7.025, 12.231], [10.326, 4.081, 6.292], [7.068, 9.426, 5.988], [8.041, 10.284, 8.587], [0.317, 2.795, 8.486], [5.53, 8.348, 10.204], [3.581, 8.891, 15.142], [9.375, 7.399, 7.538], [2.1, 6.208, 7.087], [9.219, 7.242, 5.92], [4.06, 9.236, 6.247], [2.875, 1.327, 7.292], [0.526, 9.637, 16.936], [3.12, 4.274, 8.512], [8.546, 5.795, 5.595], [8.096, 0.862, 11.241], [9.47, 6.136, 13.566], [1.636, 7.568, 6.314], [10.388, 10.488, 14.383], [5.764, 4.244, 8.487], [9.175, 1.844, 10.526], [6.105, 3.135, 11.275], [8.265, 1.59, 6.423], [4.186, 8.319, 9.293], [0.721, 5.28, 10.935], [4.705, 3.034, 10.423], [7.739, 10.196, 10.154], [0.289, 7.352, 5.387], [3.415, 0.221, 6.248], [1.533, 5.445, 12.317], [3.04, 9.311, 9.986], [9.588, 9.929, 8.251], [7.252, 3.994, 10.501], [9.902, 8.483, 12.536], [8.554, 0.227, 12.636], [7.849, 1.303, 8.002], [10.303, 8.498, 8.301], [2.657, 5.803, 8.561], [1.465, 5.878, 9.635], [7.112, 9.356, 7.619], [8.732, 4.411, 6.414], [4.313, 8.902, 7.798], [8.168, 8.371, 5.386], [0.176, 2.257, 10.049], [1.029, 0.929, 10.633], [0.546, 8.876, 9.77], [4.19, 2.051, 7.938], [7.878, 3.098, 5.921], [2.607, 7.221, 20.529], [5.891, 9.818, 18.356], [0.874, 5.895, 21.007], [4.506, 8.185, 20.556], [0.717, 4.23, 24.613], [7.477, 0.568, 20.896], [4.219, 4.23, 24.613], [0.718, 9.479, 24.614], [9.47, 1.821, 22.604], [0.66, 0.575, 20.92], [8.705, 2.762, 16.754], [7.719, 9.478, 24.613], [5.834, 9.676, 20.222], [5.07, 6.247, 16.642], [5.947, 6.392, 20.371], [4.22, 9.479, 24.613], [3.761, 4.574, 19.016], [5.969, 9.796, 22.794], [5.967, 1.823, 22.604], [9.47, 9.796, 22.793], [7.766, 5.654, 20.996], [4.053, 5.711, 20.952], [0.067, 3.152, 17.413], [2.468, 8.328, 24.184], [4.215, 7.039, 24.551], [2.374, 0.825, 18.924], [9.47, 3.079, 24.186], [9.331, 9.454, 19.45], [4.219, 5.664, 23.083], [7.721, 4.23, 24.614], [7.721, 7.037, 24.554], [4.22, 1.789, 24.56], [9.639, 5.045, 20.419], [2.468, 4.548, 22.795], [8.398, 8.122, 17.529], [9.436, 4.459, 18.52], [9.47, 4.543, 22.791], [5.969, 3.079, 24.187], [9.47, 8.328, 24.185], [4.092, 4.406, 17.058], [0.719, 7.037, 24.558], [4.22, 0.417, 23.088], [2.463, 7.074, 22.6], [5.846, 4.409, 19.631], [0.72, 1.788, 24.559], [1.61, 8.439, 19.297], [7.476, 3.613, 18.056], [0.782, 10.208, 18.907], [2.471, 1.826, 22.605], [4.644, 0.633, 20.871], [9.284, 1.602, 20.495], [2.469, 3.081, 24.188], [0.187, 3.206, 20.668], [1.948, 3.414, 18.556], [2.01, 2.204, 20.301], [5.97, 4.546, 22.795], [5.97, 7.072, 22.602], [5.851, 2.386, 20.426], [6.873, 5.197, 17.012], [7.972, 3.09, 20.167], [3.854, 3.042, 20.383], [7.72, 0.414, 23.086], [0.718, 5.666, 23.084], [5.019, 6.498, 18.573], [2.595, 3.753, 14.42], [7.719, 1.787, 24.556], [0.72, 0.416, 23.087], [10.125, 1.48, 18.658], [7.721, 5.663, 23.084], [9.472, 7.072, 22.602], [5.969, 8.329, 24.183], [2.47, 9.8, 22.796], [5.74, 2.698, 15.053], [8.665, 8.13, 19.043], [6.15, 2.122, 18.474], [1.182, 7.028, 17.315], [3.675, 8.046, 13.779], [9.852, 6.157, 10.994], [3.529, 2.435, 15.945], [6.21, 3.9, 14.253], [7.324, 8.022, 19.879], [9.592, 6.939, 19.318], [6.212, 7.626, 15.862], [8.361, 8.885, 14.66], [2.42, 6.075, 18.852], [7.679, 4.202, 14.246], [8.141, 6.519, 15.47], [0.447, 4.07, 14.0], [3.754, 5.928, 13.027], [5.344, 6.117, 11.521], [5.657, 3.702, 12.755], [5.406, 5.184, 14.685], [6.794, 9.906, 16.349], [3.306, 7.621, 16.273]]}, "structure_after_r2SCAN": {"cell_angstrom": [10.5, 10.5, 30.0], "elements": "Si O Si O O O O O O Si O O O O Si Si O Si O Si O O O O Si O Si Si O O Si O O Si Si Si O O O Si O Si O O O Si Si Si Si O O O O O O O O O O O Si Si O O Si O O Si O O O O Hf O O O O O O O O O O O Hf Hf Hf O Hf O O O O O Hf Hf O O Hf O Hf O O O Hf O O O O Hf Hf O O Hf O O O O Hf Hf O O Hf Hf O O Hf O O Hf O O O Hf Hf O O O Hf O Hf O Hf O O P O La O O La P O O O O O O La La La O O O La O", "tags": "1110101011001010111000011000011000001001101011011110011011100010000111001111212221121112122211122121222212112221222121112112111221111221122122221111111111111111111111", "positions_angstrom": [[6.344, 7.038, 10.751], [0.195, 4.74, 16.097], [1.625, 10.157, 9.713], [9.895, 1.526, 6.314], [6.7, 1.66, 11.471], [2.95, 8.216, 5.592], [7.585, 7.349, 11.771], [3.954, 6.67, 9.017], [0.918, 1.585, 15.982], [0.778, -0.019, 15.59], [7.539, 0.433, 5.546], [5.524, 9.154, 5.517], [2.164, 9.853, 15.062], [8.316, 4.594, 7.958], [9.173, 9.532, 13.519], [4.426, 3.384, 8.84], [4.595, 9.885, 15.397], [7.147, 4.811, 9.074], [0.436, 3.644, 10.882], [0.412, 2.685, 6.857], [1.203, 8.597, 7.504], [1.874, 0.763, 8.482], [1.94, 2.366, 6.441], [7.04, 6.377, 9.417], [9.133, 6.994, 12.176], [10.326, 4.081, 6.292], [7.068, 9.426, 5.988], [8.041, 10.284, 8.587], [0.317, 2.795, 8.486], [5.509, 8.355, 10.197], [3.453, 8.799, 15.04], [9.375, 7.399, 7.538], [2.1, 6.208, 7.087], [9.219, 7.242, 5.92], [4.06, 9.236, 6.247], [2.875, 1.327, 7.292], [0.378, 9.54, 16.87], [3.12, 4.274, 8.512], [8.546, 5.795, 5.595], [8.059, 0.836, 11.221], [9.359, 6.075, 13.488], [1.636, 7.568, 6.314], [10.266, 10.408, 14.343], [5.764, 4.244, 8.487], [9.162, 1.811, 10.527], [6.082, 3.123, 11.248], [8.265, 1.59, 6.423], [4.169, 8.322, 9.292], [0.654, 5.293, 10.888], [4.678, 3.023, 10.41], [7.729, 10.163, 10.141], [0.289, 7.352, 5.387], [3.415, 0.221, 6.248], [1.443, 5.478, 12.273], [3.023, 9.308, 9.981], [9.588, 9.929, 8.251], [7.242, 3.999, 10.502], [9.824, 8.446, 12.485], [8.466, 0.202, 12.625], [7.849, 1.303, 8.002], [10.303, 8.498, 8.301], [2.657, 5.803, 8.561], [1.437, 5.876, 9.606], [7.112, 9.356, 7.619], [8.732, 4.411, 6.414], [4.313, 8.902, 7.798], [8.168, 8.371, 5.386], [0.155, 2.25, 10.042], [1.027, 0.935, 10.626], [0.536, 8.871, 9.768], [4.19, 2.051, 7.938], [7.878, 3.098, 5.921], [2.404, 7.082, 20.447], [5.675, 9.695, 18.278], [0.666, 5.775, 20.913], [4.3, 8.046, 20.467], [0.506, 4.11, 24.522], [7.266, 0.444, 20.808], [4.007, 4.111, 24.523], [0.507, 9.36, 24.523], [9.259, 1.701, 22.513], [0.462, 0.451, 20.84], [8.523, 2.598, 16.698], [7.507, 9.359, 24.522], [5.617, 9.543, 20.136], [4.926, 6.131, 16.577], [5.747, 6.26, 20.287], [4.008, 9.359, 24.523], [3.569, 4.441, 18.923], [5.758, 9.676, 22.703], [5.756, 1.703, 22.514], [9.258, 9.676, 22.702], [7.565, 5.532, 20.909], [3.846, 5.578, 20.859], [-0.121, 3.031, 17.34], [2.256, 8.209, 24.094], [4.004, 6.919, 24.46], [2.192, 0.702, 18.857], [9.258, 2.96, 24.096], [9.152, 9.322, 19.393], [4.008, 5.544, 22.993], [7.509, 4.11, 24.524], [7.51, 6.918, 24.463], [4.009, 1.669, 24.47], [9.435, 4.916, 20.337], [2.257, 4.428, 22.704], [8.221, 8.04, 17.452], [9.244, 4.319, 18.442], [9.258, 4.424, 22.7], [5.758, 2.959, 24.096], [9.258, 8.208, 24.094], [3.929, 4.281, 16.964], [0.507, 6.918, 24.467], [4.009, 0.297, 22.997], [2.252, 6.955, 22.509], [5.653, 4.279, 19.546], [0.508, 1.669, 24.469], [1.42, 8.313, 19.226], [7.292, 3.479, 17.977], [0.613, 10.087, 18.854], [2.259, 1.707, 22.515], [4.438, 0.507, 20.782], [9.084, 1.471, 20.407], [2.257, 2.961, 24.098], [-0.013, 3.077, 20.592], [1.751, 3.295, 18.488], [1.818, 2.088, 20.221], [5.759, 4.427, 22.705], [5.758, 6.952, 22.511], [5.657, 2.258, 20.338], [6.725, 5.098, 16.957], [7.777, 2.958, 20.077], [3.664, 2.916, 20.301], [7.509, 0.294, 22.996], [0.507, 5.546, 22.993], [4.82, 6.367, 18.494], [2.475, 3.669, 14.303], [7.508, 1.668, 24.465], [0.509, 0.296, 22.996], [9.956, 1.357, 18.583], [7.51, 5.543, 22.994], [9.261, 6.952, 22.511], [5.757, 8.209, 24.093], [2.259, 9.68, 22.706], [5.649, 2.603, 15.002], [8.476, 8.012, 18.967], [5.964, 1.991, 18.391], [1.048, 6.945, 17.225], [3.558, 8.0, 13.65], [9.778, 6.158, 10.916], [3.395, 2.31, 15.815], [6.134, 3.809, 14.22], [7.126, 7.896, 19.782], [9.38, 6.803, 19.219], [6.062, 7.52, 15.802], [8.227, 8.792, 14.578], [2.234, 5.952, 18.758], [7.606, 4.097, 14.229], [8.004, 6.414, 15.413], [0.326, 4.02, 13.905], [3.678, 5.869, 12.98], [5.288, 6.084, 11.461], [5.607, 3.645, 12.72], [5.333, 5.096, 14.632], [6.649, 9.809, 16.291], [3.178, 7.507, 16.134]]}, "run_times": ["melt and quench of 2 cells with the learned potential PET-MAD, 64 runs (166 atoms): 2,518 to 6,995 s each on 4 vCPUs (AMD EPYC, Intel Xeon).", "r²SCAN relaxation, 128 runs (166 atoms): 120 to 967 s each on 16 vCPUs (AMD EPYC, Intel Xeon).", "HSE06 single point, 4 runs (166 atoms): 465 to 1,938 s each on 16 vCPUs (AMD EPYC, Intel Xeon)."]}